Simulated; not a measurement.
{"step": "Ru(EtCp)2* → Ru(EtCp)* + (EtCp)*", "covered_by": "CH3*, 10 in the cell, or 6.2 a nm²", "abbreviations": {"EtCp": "ethylcyclopentadienyl, C7H9"}, "face": "RuAl(100)", "about": "Part of a network of reactions for the thermal atomic layer deposition of RuAl on itself. The slab was cut from the crystal at rev-vdW-DF2's lattice (a = 2.993 Å), and is 8.8 Å thick, with its lowest 57% of atoms held and Al outermost. In rev-vdW-DF2 it had the lowest surface energy of 8 endings of 5 low-index faces that aren't polar, each in its smallest cell, at chemical potentials midway between those of the film's equilibria with its two neighbouring solids. In rev-vdW-DF2's tests of this slab with Cl, CO and an adatom, a finer k-mesh than the energies' moved an energy of adsorption by up to 0.02 eV (0.9%), a wider cell (where the site was the same) by 0.02 eV (0.9%), and more held layers by 0.02 eV (1.2%), where the percentages are of those energies' mean size.", "method": "Plane-wave PAW DFT in our DFT code. rev-vdW-DF2 made the structures and vibrations, from starts that learned potentials proposed, and r²SCAN+rVV10, optB88-vdW and RPBE are single points on those structures. optB88-vdW is close kin to rev-vdW-DF2, so their agreement shows little. RPBE has no dispersion, so it binds large fragments too weakly, to the slab and to each other. A star marks what is adsorbed. Energies are electronic, with no zero-point energy unless they say so. PET-MAD ran with D3 dispersion. The slab is Al72Ru54, with its lowest 72 atoms held, in a cell of 1.61 nm² by 30 Å, with a dipole correction. Its k-mesh is 2×2 shifted for structures and 3×3 for energies, which are extrapolated from a Gaussian smearing of 0.2 eV. Each energy had a search for lower electronic states. rev-vdW-DF2's also tested for a magnet, and the other methods have spin only where it found one. In a bond or a structure the slab's atoms are marked (s) and the layer's (l), and z is from the slab's highest atom under the layer alone. Atoms count as bonded within 1.22 times the sum of their covalent radii plus 0.1 Å, and hollows of different stacking aren't told apart. Wavenumbers are with the slab held still, so by the reduced mass the stretch of a bond to one of its atoms is too low, by up to about half where that atom is much the lighter. The layer is held still too, so the stretch of a heavy atom's bond to one of its light atoms can be several times too low. The layer's copies are spectators, and whatever the equation names is added to them. Every structure has that same count, which stay whole on the slab but are arranged anew, and its energy is taken against the layer alone, as its own search arranged it, which needn't be the lowest way. What is added can squeeze the spectators into the rest of a small cell, which can cost more than on a wide face at this coverage. Only a metal atom that is added, bare or in a complex, may bond to spectators, and not if one of its ligands is their like. Any other bond to one counts as another species, and so as another step. Whether such a layer would form, or last at a process's temperature, isn't tested here. Each reactant and product is at its lowest found, in a cell of its own with the whole layer. But Ru(EtCp)2* was sought by landing the free molecule, so a lower form may lie behind a barrier. A path may pass through such a form, and the values still count from the given one.", "the_layer_alone_in_rev-vdW-DF2": {"copies_by_their_bonds": {"C to 1 Al": 10}}, "search": "The learned potential PET-MAD began 32 scans, tried tops in 80 further arrangements of the spectators, and refined the lowest. DFT tried 4 of its lowest paths, and a lower one may exist. Moves between sites, of the spectators too, are taken to be faster than the step.", "known_errors": ["Against 15 barriers of small molecules on Ru, Rh, Ir and NiAl, derived from measurements (three are those of functionals that match molecular beams, one of them RPBE), the mean absolute error was 0.41 eV (46% of the mean size) in rev-vdW-DF2, 0.50 (55%) in r²SCAN+rVV10, 0.35 (39%) in optB88-vdW and 0.16 (18%) in RPBE. On average rev-vdW-DF2 put the 7 from the gas 0.56 eV (77%) too low, the 5 splittings on the surface 0.29 eV (31%) too low and the 3 recombinations 0.28 eV (22%) too high. In rev-vdW-DF2, 29 differences between them of over 0.2 eV (0.87 on average) were 58% off, and 86% had the right sign. So rev-vdW-DF2 missed our pass mark (0.2 eV and 25%, with differences under 50% off and 85% right in sign). RPBE met it. Trends between faces are barely tested. No measured case had a halogen, a precursor or a large ligand, or was on Mo or a silicide.", "In all 26 whole reactions that were checked against tabulated enthalpies (of metal halides, carbonyls and RuO₄), all four methods put the way from the gaseous precursor to the film too far uphill, by a mean 1.6 to 1.9 eV a molecule (47% to 57% of the mean size). Their spread doesn't show this error, and how it's shared among the steps is unknown.", "That check is of clean faces. Among spectators only two values were checked, water's binding among O on Ru and CO's barrier to burning among O on Rh (with 0.44 of a layer, against the measured 0.5), and the mean absolute error was 0.18 eV (20% of the mean size) in rev-vdW-DF2, 0.33 (37%) in r²SCAN+rVV10, 0.18 (21%) in optB88-vdW and 0.27 (30%) in RPBE. These are too few for a pass.", "A lower arrangement may exist. A fragment that is no step's reactant has seldom had such a start.", "Of 161 random states and tops on covered faces, a search twice as long from another seed found one lower by over 0.1 eV for 29 (18%), by 1.12 eV at most, and only a higher one for 25. It found one for 1 of the 2 that had none.", "In 14 random cases with no spin in the narrower cells, VASP's r²SCAN+rVV10 gave the saddles' heights over their two ends within 0.008 eV of this program's on average (1.0% of their mean size), and 0.04 eV at worst."], "outcome": "On the lowest proposed path DFT couldn't converge this step's saddle, so the barrier is only an estimate, which may be too high or too low. The top is no stationary point: DFT relaxed it with its reacting coordinates held where PET-MAD's path was highest, and with springs on any other bond within the adsorbate that was about to part. Its distances from the slab were held too, as a first relaxation slid away from that point or was otherwise unsound. ", "in_rev-vdW-DF2": {"apart": {"Ru(EtCp)2*": "C to 1 Al"}, "at_the_top": {"bonds_to_the_slab_Å": {"C30–Al(s)": [2.13], "C32–Al(s)": [2.34]}, "own_bonds_Å": {"C2–C6": 1.53, "Ru1–C9": 2.15, "C6–C9": 1.5, "Ru1–C10": 2.13, "C9–C10": 1.44, "Ru1–C12": 2.12, "C10–C12": 1.45, "Ru1–C14": 2.12, "C12–C14": 1.43, "Ru1–C16": 2.1, "C9–C16": 1.45, "C14–C16": 1.44, "C18–C22": 1.52, "C22–C25": 1.5, "C25–C26": 1.41, "C26–C28": 1.4, "C28–C30": 1.44, "C25–C32": 1.43, "C30–C32": 1.48}, "bader_charge_e": -0.19, "bader_charges_e": {"Ru1": 0.61, "C2": 0.03, "C6": 0.06, "C9": -0.06, "C10": -0.1, "C12": -0.08, "C14": -0.08, "C16": -0.1, "C18": 0.03, "C22": 0.05, "C25": -0.02, "C26": -0.03, "C28": -0.06, "C30": -0.48, "C32": -0.37}, "work_function_eV": {"the_layer_alone": 5.01, "with_it": 3.69}, "wavenumbers_cm-1": "30 42 60 70 86 92 99 107 113 132 135 146 158 172 219 223 239 252 261 335 375 413 424 437 474 561 572 586 599 610 616 656 725 758 764 783 804 823 833 835 848 880 881 887 909 953 968 984 996 1020 1022 1040 1043 1052 1060 1062 1075 1145 1178 1205 1207 1248 1250 1291 1295 1297 1341 1351 1359 1369 1369 1372 1398 1416 1431 1441 1447 1447 1455 1457 1464 2823 2886 2908 2937 2938 2952 2962 3002 3012 3013 3028 3029 3101 3117 3125 3128 3131 3141", "to_the_nearest_spectators_Å": ["Ru1–H(l) 1.98", "H24–H(l) 2.25", "H33–H(l) 2.39"]}}, "notes": ["Ru(EtCp)2* is bound differently on the clean face (no bond to the slab), so the two faces' values are of unlike states.", "In RPBE the reactant lies above the free molecule at this structure, so barriers and rates from that state mean little there."], "run_times": ["a search for a fragment's layers with the learned potential PET-MAD (214 atoms): 13,337 s on 16 vCPUs (Intel Xeon).", "anneals by molecular dynamics, and relaxations with a learned potential, and not DFT (166 atoms): 128 s on one shared H100.", "relaxations with a learned potential, and not DFT (166 atoms): 1 s on one shared H100.", "rev-vdW-DF2 relaxation of a slab in our DFT code, 4 runs (166 atoms): 156 to 810 s each on 16 vCPUs (AMD EPYC, Intel Xeon).", "rev-vdW-DF2 single point on a slab in our DFT code, with a search for lower electronic states, 4 runs (166 to 199 atoms): 47 to 660 s each on 16 vCPUs (AMD EPYC, Intel Xeon).", "a search for a fragment's poses with the learned potential PET-MAD (159 atoms): 1,028 s on 16 vCPUs (AMD EPYC).", "a search for a step's saddles with the learned potential PET-MAD, 2 runs (159 to 199 atoms): 7,033 to 8,593 s each on 16 vCPUs (AMD EPYC, Intel Xeon).", "a search for a fragment's poses among spectators with the learned potential PET-MAD (199 atoms): 1,421 s on 16 vCPUs (AMD EPYC).", "rev-vdW-DF2 search for a saddle and its ends in our DFT code, with the learned potential PET-MAD choosing the steps (199 atoms): 15,639 s on 16 vCPUs (Intel Xeon).", "r²SCAN+rVV10 single point on a slab in our DFT code, with a search for lower electronic states, 2 runs (166 to 199 atoms): 321 to 341 s each on 16 vCPUs (AMD EPYC, Intel Xeon).", "optB88-vdW single point on a slab in our DFT code, with a search for lower electronic states, 2 runs (166 to 199 atoms): 135 to 223 s each on 16 vCPUs (Intel Xeon).", "RPBE single point on a slab in our DFT code, with a search for lower electronic states, 2 runs (166 to 199 atoms): 164 to 295 s each on 16 vCPUs (Intel Xeon).", "rev-vdW-DF2 relaxation of a held top in our DFT code, with the learned potential PET-MAD choosing the steps (199 atoms): 186 s on 16 vCPUs (AMD EPYC).", "rev-vdW-DF2 force constants of an adsorbate by finite differences in our DFT code, 6 runs (199 atoms): 1,027 to 3,668 s each on 16 vCPUs (AMD EPYC, Intel Xeon)."]}